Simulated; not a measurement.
{"formula": "HfTiFe2Ir2Al2", "space_group": "P-4m2", "property": "electric field gradients and quadrupole couplings", "method": {"name": "r²SCAN", "program": "dft", "known_error": "These runs use's own PAW data, which differ from the ground state's."}, "notes": ["The gradients are for atoms at rest. Vzz is the tensor's principal value of largest size. A coupling is the size of eQVzz/h, for the isotope's tabulated quadrupole moment Q (Stone, IAEA, INDC(NDS)-0833, 2021). A site's number counts its element's sites in the structure's order.", "Spin–orbit coupling is left out, which can move the gradients at and beside Hf and Ir. In our tests it moved some heavy elements' by next to nothing, and Bi's in Bi₂Se₃ by over half.", "The remaining notes are on the crystal's structure and ground state.", "r²SCAN puts the magnetic metals Cr, Fe and Co too low in energy beside many of their compounds, so one that has been made can seem unstable, most of all where that element is among its competing phases.", "In an intermetallic compound, boride, carbide or silicide of a transition metal, the gap in r²SCAN can be too wide as well as too narrow."], "values": {"sites": {"Hf": {"Vzz_1e21_V_per_m2": -0.121, "asymmetry": 0.0, "isotope": "177Hf", "quadrupole_coupling_size_MHz": 9.9, "highest_NQR_line_MHz": 2.12}, "Ti": {"Vzz_1e21_V_per_m2": 0.047, "asymmetry": 0.0, "isotope": "49Ti", "quadrupole_coupling_size_MHz": 0.28, "highest_NQR_line_MHz": 0.06}, "Fe": {"Vzz_1e21_V_per_m2": -0.25, "asymmetry": 0.4}, "Ir": {"Vzz_1e21_V_per_m2": 0.74, "asymmetry": 0.45, "Vzz_axis": "along c", "isotope": "191Ir", "quadrupole_coupling_size_MHz": 14.6, "highest_NQR_line_MHz": 7.57}, "Al1": {"Vzz_1e21_V_per_m2": 0.3, "asymmetry": 0.0, "isotope": "27Al", "quadrupole_coupling_size_MHz": 1.08, "highest_NQR_line_MHz": 0.324}, "Al2": {"Vzz_1e21_V_per_m2": -0.28, "asymmetry": 0.0, "isotope": "27Al", "quadrupole_coupling_size_MHz": 0.977, "highest_NQR_line_MHz": 0.293}}}, "structure": {"cell": {"a": 4.273, "c": 6.06}, "sites": [["Hf", "1a", 0, 0, 0], ["Ti", "1c", 0.5, 0.5, 0.5], ["Fe", "2g", 0, 0.5, 0.2591], ["Ir", "2g", 0, 0.5, 0.741], ["Al", "1b", 0.5, 0.5, 0], ["Al", "1d", 0, 0, 0.5]], "relaxed_in": "r²SCAN", "starting_structure": "a calculated one from the Open Quantum Materials Database"}, "ground_state": {"method": "r²SCAN", "program": "dft", "energy_above_hull_meV_per_atom": 33, "magnetic_order": "none"}, "notes_on_the_results": {"notes": ["By Löwdin's projections in the DFT code, Ir's d orbitals hold 8.04 electrons, and dxy + dx²−y² − (dxz + dyz)/2 − dz² is 0.00, with z along the axis of Vzz. These counts move charge from anions to cations, so they compare only between sites with like neighbours, and to about 0.03 electron. A positive imbalance makes Vzz more positive, but uneven p orbitals, which aren't counted, often outweigh it.", "The gradient at Ir is less sure than the known error says."]}, "run_times": {"this_property": ["r²SCAN single point with electric field gradients (8 atoms, 360 k-points): 30 s on 4 vCPUs (Intel Xeon).", "r²SCAN single point (8 atoms, 360 k-points): 20 s on 4 vCPUs (AMD EPYC).", "Together these used 3.3 vCPU-minutes."]}}